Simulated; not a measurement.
{"formula": "LiTlRhF6", "space_group": "Cmm2", "property": "orbital make-up of the electronic states", "method": {"name": "r²SCAN, with Löwdin's projections of the states", "program": "our DFT code", "known_error": "In our tests on 61 crystals, our DFT code and VASP agreed within 0.05 eV on a centre and 1 point on a share nine times in ten, but another choice of orbitals often changes a share by 10 to 60% of itself, and typically moves a centre by 0.1 eV, or by 0.3 for an early metal's d and 0.7 for a metal's p."}, "notes": ["Our DFT code projects the states on free atoms' orbitals, made orthogonal by Löwdin's method, and our own script averages over energy, so counts and shares are approximate.", "A shell's centre is the mean energy of the middle 80% of its filled states, over all its element's atoms, and its marks are the means around their 10% and 90% points. Its count includes its share of the bonds, so a formally empty shell has one too.", "What a shell has below the lowest energy that is counted, as in the 2s bands of N, O and F, is left out, so its count can be short.", "Energies are from the valence-band top, and states are counted down to −12 eV, or −17 for Tl 6s. A shell may have gaps between its marks, so its centre is a mean and needn't be a level. Weight in a distant band can pull a mark far out, and the centre too.", "The shares of the highest filled and the lowest empty state are means over any states that are degenerate with them. Those within 0.3 eV can differ, since a flatter band nearby can outweigh that state.", "The rest of the states lies in shells that aren't named, such as most elements' outer s, or in no orbital, as between the atoms. Most metals' empty p shells aren't projected on, so their neighbours' counts and shares take in part of that weight.", "These states are calculated without spin–orbit coupling, which would split Tl 6p."], "caution": "The crystal's structure or ground state is in some doubt; see the notes after the results.", "values": {"filled_shells": {"Tl 6s": {"electrons_per_atom": 1.3, "centre_eV": -3.51, "lower_mark_eV": -8.2, "upper_mark_eV": -0.9}, "Tl 6p": {"electrons_per_atom": 0.5, "centre_eV": -5.14, "lower_mark_eV": -7.0, "upper_mark_eV": -1.9}, "Rh 4d": {"electrons_per_atom": 7.0, "centre_eV": -2.35, "lower_mark_eV": -6.5, "upper_mark_eV": -0.1}, "F 2p": {"electrons_per_atom": 5.6, "centre_eV": -4.6, "lower_mark_eV": -6.6, "upper_mark_eV": -2.8}}, "shares_within_0.3_eV_of_the_valence_band_top_percent": {"Rh 4d": 70, "F 2p": 26, "Tl 6s": 2, "Tl 6p": 1, "the rest": 1}, "shares_within_0.3_eV_of_the_conduction_band_bottom_percent": {"Tl 6s": 34, "Rh 4d": 30, "F 2p": 27, "Tl 6p": 2, "the rest": 8}, "shares_of_the_highest_filled_state_percent": {"Rh 4d": 59, "F 2p": 30, "Tl 6s": 8, "Tl 6p": 1, "the rest": 2}, "shares_of_the_lowest_empty_state_percent": {"Rh 4d": 38, "Tl 6s": 28, "F 2p": 26, "Tl 6p": 1, "the rest": 7}}, "structure": {"cell": {"a": 6.817, "b": 7.734, "c": 9.706}, "sites": [["Li", "2a", 0, 0, 0], ["Li", "2b", 0, 0.5, 0.4364], ["Tl", "2a", 0, 0, 0.3345], ["Tl", "2b", 0, 0.5, 0.7812], ["Rh", "2a", 0, 0, 0.6821], ["Rh", "2b", 0, 0.5, 0.1271], ["F", "4d", 0.1864, 0, 0.8346], ["F", "4d", 0.2099, 0, 0.122], ["F", "4d", 0.248, 0, 0.568], ["F", "4e", 0, 0.2538, 0.6698], ["F", "4e", 0, 0.3305, 0.9728], ["F", "4e", 0, 0.3396, 0.2862]], "relaxed_in": "r²SCAN", "starting_structure": "a calculated one from the Alexandria database"}, "ground_state": {"method": "r²SCAN", "program": "our DFT code", "energy_above_hull_meV_per_atom": 81, "magnetic_order": "none"}, "notes_on_the_results": {"notes": ["The remaining notes are on the crystal's structure and ground state.", "In our tests on compounds of Rh, Ir, Pd, Pt or Au with oxygen or a halogen, so narrow a gap in r²SCAN was typically 45 to 65% narrower than HSE06's, which may itself be too wide."]}, "run_times": {"this_property": ["Our DFT code, r²SCAN single point with density of states (18 atoms, 108 k-points, 726-point k-mesh for the density of states): 30 s on 16 vCPUs (AMD EPYC)."]}}